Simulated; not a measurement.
{"formula": "Ti3GeO7", "space_group": "P2_1/m", "property": "relaxed structure and formation energy", "method": {"name": "r²SCAN+U (U = 1.4 eV on Ti)", "program": "dft", "known_error": "On oxides and halides with a U in our tests, it missed measured formation enthalpies by 0.03 eV per atom and volumes by 1% on average. Its competing phases and elements may have used any of our builds. Put on one zero, their energies agreed within 0.13 meV per atom in nine of ten, but about one magnetic run in fifty ended in another state."}, "notes": ["The hull is built from a list of measured and predicted phases of these elements, in the same method. Most of those were relaxed by a learned potential and then loosely by DFT, which in a few left the potential's cell as it was.", "The energies of the metals with a U, and of O₂, F₂ and Cl₂, each have a shift that is fitted to measured formation enthalpies.", "A label such as Ti1 counts that element's sites, in the structure's order.", "The formation energy is relative to Ti's fitted energy, diamond Ge and O₂'s fitted energy.", "Our list of phases has no other structure of this formula, so none was compared.", "In our tests on oxides, the gap in r²SCAN with a U missed measured ones by 0.5 eV on average, and was about as often too wide as too narrow."], "caution": "Some of these results are doubtful; see the notes after them.", "values": {"formation_energy_eV_per_atom": -2.88, "energy_above_hull_meV_per_atom": 83, "band_gap_eV": 2.21, "gap_is_direct": false, "least_direct_gap_eV": 2.54, "density_g_per_cm3": 4.19, "volume_Å3_per_atom": 11.82, "magnetic_order": "none", "dimensions_of_bonding": 3, "is_polar": false, "nearest_neighbours_Å": {"Ti–O": 1.76, "Ge–O": 1.85}, "neighbours": {"Ti1, Ti2 and Ti3": "6 O at 1.76 to 2.27 Å [TiO₆ octahedron, uneven bonds, angles 77 to 107°]", "Ge": "5 O (1 at 1.85, 2 at 2.41 and 2 at 2.43 Å)", "O1, O2 and O7": "3 Ti at 1.90 to 2.12 Å", "O3": "3 Ge (1 at 1.85 and 2 at 2.41 Å) and 1 Ti at 1.98 Å", "O4": "2 Ti at 1.76 and 1.87 Å (168° apart)", "O5": "2 Ti at 1.85 and 2.02 Å (102° apart) and 2 Ge at 2.43 Å", "O6": "4 Ti (2 at 1.96, 1 at 2.12 and 1 at 2.27 Å)"}, "shortest_distances_of_other_pairs_Å": {"Ti–Ti": 3.01, "Ge–Ge": 3.24, "Ti–Ge": 3.42}, "lowest_mixture_of_other_formulas": [{"formula": "TiO2", "space_group": "I4_1/amd", "share_of_atoms": 0.818, "formation_energy_eV_per_atom": -3.301, "structure_is_from": "the Materials Project"}, {"formula": "GeO2", "space_group": "P4_2/mnm", "share_of_atoms": 0.136, "formation_energy_eV_per_atom": -1.917, "structure_is_from": "the Materials Project"}, {"formula": "Ge", "share_of_atoms": 0.045}], "energy_above_that_mixture_meV_per_atom": 83}, "structure": {"cell": {"a": 6.537, "b": 3.753, "c": 10.677, "beta": 96.82}, "sites": [["Ti", "2e", 0.0502, 0.25, 0.3936], ["Ti", "2e", 0.193, 0.25, 0.0642], ["Ti", "2e", 0.7417, 0.25, 0.1603], ["Ge", "2e", 0.4714, 0.25, 0.6206], ["O", "2e", 0.0639, 0.25, 0.2171], ["O", "2e", 0.2438, 0.25, 0.8803], ["O", "2e", 0.3475, 0.25, 0.4555], ["O", "2e", 0.4539, 0.25, 0.1275], ["O", "2e", 0.7451, 0.25, 0.334], ["O", "2e", 0.8565, 0.25, 0.9827], ["O", "2e", 0.9681, 0.25, 0.5738]], "relaxed_in": "r²SCAN+U (U = 1.4 eV on Ti)", "before_relaxation": {"source": "a guess, made by putting other elements into another crystal's structure, and relaxing or resizing it with learned potentials", "space_group": "P2_1/m", "cell": {"a": 6.54, "b": 3.745, "c": 10.629, "beta": 97.09}, "sites": [["Ti", "2e", 0.0499, 0.25, 0.394], ["Ti", "2e", 0.1935, 0.25, 0.0648], ["Ti", "2e", 0.7421, 0.25, 0.1602], ["Ge", "2e", 0.4713, 0.25, 0.6223], ["O", "2e", 0.0651, 0.25, 0.2174], ["O", "2e", 0.243, 0.25, 0.8789], ["O", "2e", 0.3471, 0.25, 0.4567], ["O", "2e", 0.454, 0.25, 0.1283], ["O", "2e", 0.7443, 0.25, 0.3341], ["O", "2e", 0.8553, 0.25, 0.982], ["O", "2e", 0.9702, 0.25, 0.5744]]}}, "notes_on_the_results": {"notes": ["A learned potential took the relaxation's first steps, and DFT finished it. Its relaxation looked for no distortion of lower symmetry, except any that an order of spins or orbitals brings. A separate calculation of its harmonic phonons, in the same method, gave an imaginary mode. That may mean that the crystal would distort at 0 K. These values are for the structure as given.", "Through its 6 O, Ti1 shares edges with 3 Ti, and corners with 3 Ti (Ti–O–Ti 157°) and 5 Ge. Through its 6 O, Ti2 shares edges with 5 Ti, and corners with 4 Ti (Ti–O–Ti 147 to 168°). Through its 6 O, Ti3 shares edges with 4 Ti, and corners with 3 Ti (Ti–O–Ti 153 to 168°) and 2 Ge. Through its 5 O, Ge shares edges with 4 Ge, and corners with 7 Ti.", "The TiO₂ in the mixture lies 8 meV per atom below its usual form, which is in space group P4_2/mnm (COD 9001681).", "The relaxed crystal is itself among the listed phases, one built by analogy with a form of PbTi₃O₇.", "No moments survive from a start with parallel spins.", "Occupations of the d shells' natural orbitals, out of 1 for each spin, with U = 1.4 eV on Ti: Ti1, 0.29 × 2, 0.17, 0.16, 0.15 in both spins; Ti2, 0.29, 0.27, 0.20, 0.19, 0.15 in both spins; Ti3, 0.29, 0.28, 0.18, 0.17 × 2 in both spins.", "The band gap is indirect, from a point near k = (0.49, 0.47, −0.07) to the zone-boundary point k = (0.5, 0, 0). The least direct gap lies at a point near k = (0.17, 0.4, −0.39). Here k is in the reciprocal axes of the conventional cell."]}, "run_times": {"relaxation_and_ground_state": ["The learned potential PET-MAD, first guess at the structure, which DFT may not use (22 atoms): 12 s on 4 vCPUs (Intel Xeon).", "r²SCAN+U single point (22 atoms, 36 k-points, spin-polarised): 19 s on 4 vCPUs (AMD EPYC).", "r²SCAN+U single point (22 atoms, 150 k-points): 11 s on 16 vCPUs (AMD EPYC).", "r²SCAN+U relaxation (22 atoms, 36 k-points, 6 steps): 9 s on 16 vCPUs (AMD EPYC).", "r²SCAN+U single point with band energies, 3 runs (22 atoms, 150 k-points): from 9 s (bands at 24 k-points) to 16 s (bands at 101 k-points) on 16 vCPUs (AMD EPYC), summing to 35 s.", "Together these used 17 vCPU-minutes."]}}